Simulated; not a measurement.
{"formula": "Zn5Te4S", "space_group": "Imm2", "property": "point defect", "of": {"defect": "Te on S's site"}, "method": {"name": "DD-RSH-CAM supercell at one k-point, with the atoms held where r²SCAN+rVV10 left them after a search in PBEsol, and corrected for its size", "program": "VASP 6.6.1, with our DFT code for the band gap and the permittivities, and pydefect 0.10.1 for the correction"}, "notes": ["Charges from +2 to −2 were calculated, in a supercell of 50 atoms whose images lie 10.3 Å apart. There, at one mean-value k-point, away from Γ, VASP relaxed 15 defect structures with PBEsol, and then, with r²SCAN+rVV10, the best at each charge that the defect held. A relaxation stops, often at its first step in the second functional, once it is predicted to gain under 4 meV more in the first or 8 meV in the second, and that gain is counted. One that runs out of steps may have up to 50 meV left. The size correction (after Kumagai and Oba) uses a static permittivity of 10.1 to 10.5 by axis.", "An electron that might trap itself beside it wasn't sought. Only the nearest neighbours are listed, so longer bonds may be left out.", "The remaining notes are on the crystal's structure and ground state.", "The gap in r²SCAN+rVV10 is typically 20 to 30% too narrow, by our tests.", "With spin–orbit coupling a gap in r²SCAN+rVV10 is usually too narrow, so it needn't be nearer the real one than the gap without."], "structure": {"cell": {"a": 4.204, "b": 21.059, "c": 5.909}, "sites": [["Zn", "2a", 0, 0, 0], ["Zn", "4d", 0, 0.2007, 0.0522], ["Zn", "4d", 0, 0.4113, 0.0535], ["Te", "4d", 0, 0.0953, 0.2894], ["Te", "4d", 0, 0.3048, 0.2916], ["S", "2b", 0, 0.5, 0.2928]], "relaxed_in": "r²SCAN+rVV10", "starting_structure": "a calculated one, made by putting other elements into a structure from the Materials Project or the Crystallography Open Database and relaxing it with the learned potential PET-OMat"}, "values": {"host_band_gap_eV": 2.36, "stable_charges": [0], "transition_levels": []}, "ground_state": {"method": "r²SCAN+rVV10", "program": "our DFT code", "energy_above_hull_meV_per_atom": 30, "magnetic_order": "none"}, "notes_on_the_results": {"notes": ["VASP then ran DD-RSH-CAM on one of the defect's structures and on the perfect cell, with the atoms held. Those are the states that were stable in r²SCAN or might become so, and the hybrid hasn't tested any other charge. The valence-band top is the perfect cell's highest level, moved by r²SCAN's step from its k-point to the true top, and the gap of 2.4 eV is DD-RSH-CAM's by our DFT code. These values leave out spin–orbit coupling, which narrows the ground state's gap by 0.16 eV. DD-RSH-CAM's share of exact exchange falls from 100% at short range to 13% at long range, which is the inverse of the crystal's electronic permittivity, and is half way between at 0.4 Å.", "The defect is neutral at every Fermi level, with no level found in the gap. No positive state was found to be stable in the gap. No negative state was found to be stable in the gap.", "Counting from the valence-band top, the study from r²SCAN+rVV10's energies, in HSE06's gap of 2.0 eV, has no level in the gap.", "At a charge of 0, it has 4 Zn at 2.58 to 2.66 Å, where S had 4 Zn at 2.34 to 2.43 Å."], "on_the_method": {"known_error": "This sort of defect wasn't checked systematically, but donors' levels deeper than 0.1 eV were 0.4 eV from measured ones on average, and anion vacancies' 0.2 eV."}}, "run_times": {"this_property": ["Our DFT code, r²SCAN DFPT permittivity and Born charges with their ground state (10 atoms, 96 k-points, 432-point k-mesh for the density and further k-points of its own for the field's response): 1.8 min on 16 vCPUs (AMD EPYC).", "Our DFT code, RPA@r²SCAN dielectric matrix at one q-point with its ground state (10 atoms, 9 k-points, 1,091 empty bands, 150 eV screening cutoff): 64 s on 16 vCPUs (AMD EPYC).", "Our DFT code, DD-RSH-CAM single point (10 atoms, 64 k-points): 2.1 min on 16 vCPUs (AMD EPYC).", "Our DFT code, DD-RSH-CAM's screened stand-in single point with band energies (10 atoms, 64 k-points, bands at 1 k-point): 2.7 min on 16 vCPUs (AMD EPYC).", "Our DFT code, r²SCAN single point, 2 runs (10 atoms): 11 s (40 k-points) and 23 s (200 k-points) on 4 vCPUs (AMD EPYC).", "Our DFT code, r²SCAN single point with band energies, 3 runs (10 atoms): from 10 s (40 k-points, bands at 8 k-points) to 23 s (40 k-points, bands at 60 k-points) on 4 vCPUs, summing to 46 s.", "Our DFT code, HSE06 single point with band energies (10 atoms, 48 k-points, bands at 1 k-point): 91 s on 16 vCPUs (AMD EPYC).", "Our DFT code, r²SCAN DFPT Γ-point phonons, permittivity and Born charges with their ground state (10 atoms, 64 k-points, 432-point k-mesh for the density and further k-points of its own for the field's response): 7.2 min on 4 vCPUs (Intel Xeon Platinum 8488C).", "pydefect, finite-size charge corrections, 12 runs: 2 to 3 s each on 4 vCPUs (AMD EPYC), summing to 25 s.", "Its runs, timed or not, include those on the perfect crystal, and the semilocal search for the defect's structures."]}}